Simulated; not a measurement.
{"formula": "Ba2Pd6AuB", "space_group": "R-3m", "property": "orbital make-up of the electronic states", "method": {"name": "r²SCAN, with Löwdin's projections of the states", "program": "our DFT code", "known_error": "In our tests on 61 crystals, our DFT code and VASP agreed within 0.05 eV on a centre and 1 point on a share nine times in ten, but another choice of orbitals often changes a share by 10 to 60% of itself, and typically moves a centre by 0.1 eV, or by 0.3 for an early metal's d and 0.7 for a metal's p."}, "notes": ["Our DFT code projects the states on free atoms' orbitals, made orthogonal by Löwdin's method, and our own script averages over energy, so counts and shares are approximate.", "A shell's centre is the mean energy of the middle 80% of its filled states, over all its element's atoms, and its marks are the means around their 10% and 90% points. Its count includes its share of the bonds, so a formally empty shell has one too.", "Energies are from the Fermi level, and states are counted down to −12 eV, or −17 for Ba 5p and B 2p. A shell may have gaps between its marks, so its centre is a mean and needn't be a level. Weight in a distant band can pull a mark far out, and the centre too.", "Densities of states are of both spins, and are converged to about 5%, except beside narrow peaks and in dips. Those at the Fermi level are averaged over about 0.1 eV, so beside a steep edge they take in its tail.", "The rest of the states lies in shells that aren't named, such as most elements' outer s, or in no orbital, as between the atoms. Most metals' empty p shells aren't projected on, so their neighbours' counts and shares take in part of that weight.", "The empty d shell of Ba is projected on for the shares, and not for the counts.", "The d shell of Ba is wide enough to take in part of the neighbours' states, so its weight at the Fermi level can be too high.", "These states are calculated without spin–orbit coupling, which would split Au 5d and Ba 5p."], "structure": {"cell": {"a": 5.899, "c": 19.96}, "sites": [["Ba", "6c", 0, 0, 0.281], ["Pd", "18h", 0.1581, 0.8419, 0.1123], ["Au", "3a", 0, 0, 0], ["B", "3b", 0, 0, 0.5]], "relaxed_in": "r²SCAN", "starting_structure": "a calculated one from the Alexandria database"}, "values": {"filled_shells": {"Ba 5p": {"electrons_per_atom": 6.0, "centre_eV": -13.46, "lower_mark_eV": -13.7, "upper_mark_eV": -12.7}, "Pd 4d": {"electrons_per_atom": 9.4, "centre_eV": -2.72, "lower_mark_eV": -4.7, "upper_mark_eV": -1.4}, "Au 5d": {"electrons_per_atom": 9.7, "centre_eV": -4.39, "lower_mark_eV": -5.3, "upper_mark_eV": -2.5}, "B 2p": {"electrons_per_atom": 2.3, "centre_eV": -4.67, "lower_mark_eV": -6.1, "upper_mark_eV": -1.1}}, "states_at_the_fermi_level_per_eV_per_atom": 0.2, "mean_states_per_eV_per_atom_in_ranges_from_the_fermi_level": {"−1.5 to 0 eV": 0.66, "−0.3 to 0 eV": 0.12, "0 to 0.3 eV": 0.28, "0 to 1.5 eV": 0.36}, "shares_at_the_fermi_level_percent": {"Pd 4d": 28, "Ba 5d": 17, "B 2p": 15, "Au 5d": 2, "the rest": 38}, "states_at_the_fermi_level_per_eV_per_atom_of_its_element": {"Ba 5d": 0.18, "Pd 4d": 0.095, "Au 5d": 0.047, "B 2p": 0.3}}, "ground_state": {"method": "r²SCAN", "program": "our DFT code", "energy_above_hull_meV_per_atom": 12, "magnetic_order": "none"}, "notes_on_the_results": {"notes": ["Within 1.5 eV of the Fermi level the density of states, per eV and atom and averaged over about 0.1 eV, is highest (1.47) at −1.35 eV. Within 1.5 eV of the Fermi level it is lowest (0.10) at −0.20 eV."]}, "run_times": {"this_property": ["Our DFT code, r²SCAN single point with density of states, 2 runs (10 atoms, 7×7×7 k-mesh, 13×13×13 k-mesh for the density of states): 25 to 30 s each on 16 vCPUs (AMD EPYC).", "Of these, the runs added for the analysis of the shells (methods run: r²SCAN) used 6.7 vCPU-minutes.", "Of these, the runs added for the analysis of the Fermi level (methods run: r²SCAN) used 8.0 vCPU-minutes.", "A calculation may also rest on runs that weren't added for it."]}}